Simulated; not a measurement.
{"formula": "Fe3Sb(PO4)6", "space_group": "R3", "property": "Mössbauer parameters", "of": {"nucleus": "121Sb"}, "method": {"name": "r²SCAN", "program": "dft", "known_error": "In our tests its isomer shifts missed 16 measured ones by 0.5 mm/s on average, and its quadrupole couplings missed 83 measured ones of various elements, three of them Sb's, by 10% in the median."}, "notes": ["The parameters are for atoms at rest. Velocities are for the γ ray of 37.13 keV. They are calculated without the U, on the structure and in the magnetic order that r²SCAN+U gave. The coupling is eQVzz, for the ground level's tabulated quadrupole moment Q of −543 mb (Stone, IAEA, INDC(NDS)-0833, 2021).", "The hyperfine field rests on the calculated magnetic order, leaves out its orbital and dipolar parts, and isn't given as a value. At Sb in Pd₂MnSb it was 15% too large (Phys. Rev. C 13, OSTI 7362589).", "The isomer shift is against InSb, from the density at the nucleus by a straight line that is fitted to the measured shifts of 16 sites. In our tests that line put InSb itself at +0.47 mm/s, and not at zero. How well it ranks similar crystals hasn't been tested.", "Spin–orbit coupling is left out, which can move the gradients at and beside Sb. In our tests it moved some heavy elements' by next to nothing, and Bi's in Bi₂Se₃ by over half.", "The gradients are those of the magnetic state, whose order, uneven filling of the orbitals or slight distortion can give a site a gradient or an asymmetry that the structure's symmetry forbids.", "The remaining notes are on the crystal's structure and ground state.", "r²SCAN+U can choose the wrong magnetic order, or give one to a crystal that really has none."], "caution": "The crystal's structure or ground state is in some doubt; see the notes after the results.", "structure": {"cell": {"a": 8.402, "c": 22.066}, "sites": [["Fe", "3a", 0, 0, 0], ["Fe", "3a", 0, 0, 0.218], ["Fe", "3a", 0, 0, 0.5082], ["Sb", "3a", 0, 0, 0.7199], ["P", "9b", 0.052, 0.3824, 0.2768], ["P", "9b", 0.0431, 0.6645, 0.7784], ["O", "9b", 0.0242, 0.2032, 0.9482], ["O", "9b", -0.0287, 0.8013, 0.7729], ["O", "9b", 0.006, 0.8114, 0.0535], ["O", "9b", 0.0778, 0.2158, 0.5599], ["O", "9b", 0.0926, 0.2291, 0.2646], ["O", "9b", 0.1407, 0.4714, 0.3382], ["O", "9b", 0.1939, 0.7446, 0.124], ["O", "9b", 0.1865, 0.735, 0.829]], "relaxed_in": "r²SCAN+U (U = 2.5 eV on Fe)", "starting_structure": "a calculated one from the Alexandria database"}, "values": {"sites": {"Sb": {"isomer_shift_mm_per_s": 10.21, "quadrupole_coupling_mm_per_s": 0.09, "Vzz_1e21_V_per_m2": -0.21, "asymmetry": 0, "Vzz_axis": "along c", "contact_hyperfine_field_T": null}}}, "ground_state": {"method": "r²SCAN+U", "program": "dft", "energy_above_hull_meV_per_atom": 121, "magnetic_order": "ferrimagnetic"}, "notes_on_the_results": {"notes": ["At Sb the calculation gives a contact hyperfine field of −1.6 T, counted as positive along the crystal's net spin moment.", "By Löwdin's projections, Sb's valence shell holds 0.89 s and 1.65 p electrons, of which the p orbital along the axis of Vzz holds 0.55 electrons, and the two across it 0.55 each on average. These counts move charge from anions to cations, so they compare only between sites with like neighbours, and to about 0.03 electron. In our tests an imbalance of under 0.2 electron followed the gradient poorly. In a few test crystals an s electron was worth about −19 mm/s of shift, and a p electron +1.", "The remaining notes are on the crystal's structure and ground state.", "The Fe ions lie on a symmetry axis and, by a rough count from the net moment, may have their d level partly filled. Uniform strains that split it led to no clearly lower state, but no run started from a Jahn–Teller distortion that alternates from ion to ion. So r²SCAN+U could have missed a gap that needs such a distortion, or an order of the orbitals or charges.", "The electrons with a U may settle in several states, and this is the lowest that a search found in this cell.", "The crystal comes out as a metal with its U, which suits insulators: a U favours moments, and an order of charges or orbitals that would open a gap can be missed."]}, "run_times": {"this_property": ["r²SCAN single point, 3 runs (34 atoms, spin-polarised): from 34 s (25 k-points) to 3.2 min (6×6×6 k-mesh) on 16 vCPUs (AMD EPYC), summing to 6.5 min.", "r²SCAN single point with electric field gradients, 2 runs (34 atoms, spin-polarised): 98 s (5×5×5 k-mesh) and 3.2 min (6×6×6 k-mesh) on 16 vCPUs (AMD EPYC).", "Together these used 3.0 vCPU-hours."]}}